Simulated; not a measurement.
{"material": "amorphous Zr₀.₆La₀.₄O₁.₈ on Ga₂AsSb", "family": "amorphous insulators on silicon, germanium and other cubic channels", "design": {"channel": "Ga2AsSb", "host": "Zr", "guest": "La", "share": 0.4, "nitrogen": 0}, "what": "one cell of amorphous Zr₀.₆La₀.₄O₁.₈", "formula": "La14Zr21O63", "method": "Quenched from the melt with the learned potential PET-MAD, which also gave the vibrations, and relaxed with its cell in r²SCAN (our DFT code). The gap with vibrations is from one snapshot, so its difference from the gap at rest is noisy. A gap is at Γ. It passes over one filled level for every 20 anions, and up to as many empty ones that are spread over fewer than ten atoms. The optical permittivity is from r²SCAN in VASP.", "check_against_measurements": {"summary": "This method failed its check, against internal photoemission from one group on 12 channels and photoemission from seven groups on silicon. Between channels, a change in the insulator's conduction edge over the channel's valence edge was 0.68 eV off (root mean square), where 0.5 was allowed and predicting no change gives 0.70. A change of insulator was 0.69 eV off for electrons, against 0.64, and 0.87 for holes, against 0.92. Without silica, both were about twice as far off as predicting no change. Against internal photoemission, the conduction edges of insulators other than silica lay 0.5 eV too low on silicon, on average, and 0.5 eV too high on germanium. Barriers for holes were 0.7 eV too high on average, and Al₂O₃'s and HfO₂'s on silicon 0.9 to 2.3 eV too high. Nine of the alloy channels weren't compared, SiGe among them. The channel's gap, which the barrier for electrons subtracts, is unchecked, as are the density, the permittivity and the bonds.", "properties": {}}, "caveats": ["By our own rule, a cell is partly crystallised if its cations' strongest Bragg peak is over half a perfect crystal's. Glassy ones have 0.15 to 0.4 of it, and some lie between.", "The hybrid's gaps of these glasses can miss those of real films by about 2 eV either way. Silica's is 9.9 eV against a measured 8.9 (Afanas'ev and Stesmans, 2000)."], "quench_ps": 14.1, "partly_crystallised": false, "density_g_cm3": 5.639, "optical_permittivity_zz": 4.365, "gap_ev": {"r2scan": 4.047, "hse06": 5.104, "dielectric_dependent_pbe0": 5.674, "dielectric_dependent_pbe0_with_vibrations": 5.438}, "cations": {"La": {"anions_around": 7.286, "median_bond_angstrom": 2.519}, "Zr": {"anions_around": 6.048, "median_bond_angstrom": 2.121}}, "largest_force_left_ev_angstrom": 0.042, "structure_from_learned_potential": {"lattice_angstrom": [[11.306, 0.0, 0.0], [0.0, 11.306, 0.0], [0.0, 0.0, 11.306]], "sites_fractional": [["O", 0.8068, 0.5943, 0.3435], ["O", 0.4944, 0.0648, 0.3632], ["O", 0.8874, 0.7193, 0.5271], ["O", 0.9456, 0.4854, 0.6735], ["La", 0.7049, 0.4091, 0.2917], ["Zr", 0.787, 0.6487, 0.0351], ["O", 0.7565, 0.0158, 0.0043], ["La", 0.8971, 0.132, 0.8723], ["Zr", 0.4986, 0.6866, 0.0869], ["O", 0.442, 0.25, 0.5183], ["O", 0.2751, 0.3184, 0.8507], ["La", 0.9246, 0.6712, 0.7316], ["O", 0.6755, 0.8016, 0.6215], ["O", 0.4722, 0.1865, 0.7541], ["O", 0.9038, 0.9938, 0.2948], ["La", 0.4606, 0.7862, 0.5576], ["O", 0.4919, 0.6733, 0.7348], ["O", 0.0778, 0.1445, 0.1632], ["La", 0.2839, 0.7405, 0.2969], ["Zr", 0.9214, 0.3896, 0.0724], ["O", 0.9289, 0.7206, 0.1174], ["O", 0.9476, 0.5412, 0.9471], ["Zr", 0.1704, 0.1569, 0.0139], ["O", 0.739, 0.4119, 0.8149], ["Zr", 0.0924, 0.9363, 0.7998], ["Zr", 0.6148, 0.5587, 0.7923], ["Zr", 0.62, 0.2771, 0.8223], ["O", 0.5999, 0.774, 0.4005], ["La", 0.6258, 0.1361, 0.5556], ["O", 0.9139, 0.3228, 0.2396], ["O", 0.2652, 0.8855, 0.7418], ["O", 0.6694, 0.7494, 0.1228], ["O", 0.0765, 0.9923, 0.614], ["La", 0.9464, 0.9079, 0.4861], ["Zr", 0.9773, 0.6237, 0.3057], ["Zr", 0.0879, 0.6459, 0.0263], ["Zr", 0.8716, 0.1642, 0.3533], ["O", 0.2896, 0.2669, 0.114], ["Zr", 0.8108, 0.3808, 0.6291], ["O", 0.7935, 0.3093, 0.4574], ["O", 0.063, 0.518, 0.4155], ["Zr", 0.7174, 0.6655, 0.4914], ["Zr", 0.3991, 0.9453, 0.0352], ["La", 0.3935, 0.4119, 0.0022], ["Zr", 0.3489, 0.0628, 0.4744], ["O", 0.087, 0.7573, 0.8724], ["O", 0.2949, 0.0504, 0.9216], ["O", 0.5745, 0.5695, 0.9729], ["O", 0.3144, 0.8996, 0.4321], ["O", 0.2838, 0.0272, 0.143], ["O", 0.2759, 0.133, 0.6333], ["O", 0.644, 0.3111, 0.6406], ["O", 0.4919, 0.4187, 0.8039], ["O", 0.5032, 0.9578, 0.8739], ["O", 0.0565, 0.7783, 0.3391], ["Zr", 0.3814, 0.03, 0.7648], ["La", 0.692, 0.8996, 0.8024], ["O", 0.3733, 0.4632, 0.5936], ["O", 0.7215, 0.5571, 0.6347], ["Zr", 0.3563, 0.3113, 0.6878], ["O", 0.2161, 0.5465, 0.947], ["O", 0.4715, 0.9887, 0.6063], ["O", 0.5571, 0.2639, 0.9951], ["O", 0.0479, 0.516, 0.1662], ["O", 0.0579, 0.0009, 0.9714], ["O", 0.3924, 0.7726, 0.974], ["O", 0.7071, 0.1193, 0.7772], ["O", 0.8053, 0.2617, 0.0083], ["O", 0.4964, 0.3158, 0.2729], ["O", 0.7985, 0.0604, 0.484], ["O", 0.0441, 0.2935, 0.9762], ["O", 0.9145, 0.9096, 0.7701], ["O", 0.9307, 0.2487, 0.6871], ["O", 0.7501, 0.6906, 0.8616], ["O", 0.277, 0.1678, 0.3488], ["O", 0.3991, 0.5797, 0.1728], ["La", 0.1313, 0.3155, 0.2903], ["Zr", 0.4037, 0.1637, 0.2242], ["O", 0.5216, 0.0548, 0.1209], ["O", 0.0314, 0.1864, 0.4413], ["O", 0.7183, 0.1696, 0.2462], ["O", 0.1748, 0.3423, 0.6207], ["La", 0.046, 0.9315, 0.165], ["O", 0.5869, 0.5147, 0.4263], ["Zr", 0.4431, 0.4047, 0.4293], ["La", 0.6274, 0.9171, 0.2648], ["Zr", 0.0863, 0.1736, 0.6183], ["La", 0.2938, 0.6874, 0.8054], ["O", 0.7757, 0.4918, 0.1122], ["O", 0.1744, 0.7634, 0.1237], ["O", 0.452, 0.8376, 0.188], ["O", 0.0977, 0.128, 0.799], ["La", 0.0905, 0.4137, 0.8081], ["O", 0.2993, 0.6626, 0.4862], ["O", 0.1531, 0.5893, 0.6906], ["Zr", 0.6781, 0.1518, 0.0759], ["Zr", 0.2026, 0.5214, 0.532], ["O", 0.2793, 0.4344, 0.3767]]}, "structure_after_r2scan": {"lattice_angstrom": [[11.286, -0.063, -0.208], [-0.063, 11.162, -0.201], [-0.208, -0.201, 11.387]], "sites_fractional": [["O", 0.8039, 0.5934, 0.342], ["O", 0.496, 0.0684, 0.3689], ["O", 0.8911, 0.7202, 0.5256], ["O", 0.9461, 0.4846, 0.678], ["La", 0.6997, 0.4074, 0.2865], ["Zr", 0.7811, 0.649, 0.0344], ["O", 0.7604, 0.007, 0.9953], ["La", 0.8988, 0.1259, 0.8656], ["Zr", 0.5054, 0.6919, 0.0943], ["O", 0.4412, 0.2498, 0.5254], ["O", 0.2784, 0.3197, 0.8491], ["La", 0.9234, 0.6785, 0.7292], ["O", 0.6829, 0.8019, 0.6225], ["O", 0.4744, 0.1894, 0.7611], ["O", 0.8892, 0.9892, 0.2827], ["La", 0.4604, 0.7847, 0.5566], ["O", 0.4999, 0.6871, 0.7383], ["O", 0.0771, 0.1418, 0.1642], ["La", 0.2848, 0.7358, 0.2948], ["Zr", 0.9179, 0.3882, 0.0697], ["O", 0.9307, 0.7221, 0.1125], ["O", 0.9488, 0.5345, 0.9488], ["Zr", 0.1701, 0.1521, 0.0197], ["O", 0.7431, 0.424, 0.8186], ["Zr", 0.1025, 0.9379, 0.7993], ["Zr", 0.6188, 0.5645, 0.7905], ["Zr", 0.629, 0.2844, 0.8314], ["O", 0.6024, 0.7782, 0.4024], ["La", 0.6275, 0.1319, 0.5642], ["O", 0.91, 0.32, 0.2363], ["O", 0.2694, 0.8787, 0.7336], ["O", 0.6771, 0.7576, 0.1307], ["O", 0.0781, 0.9878, 0.6117], ["La", 0.9451, 0.9081, 0.4782], ["Zr", 0.9747, 0.6185, 0.3049], ["Zr", 0.0888, 0.6452, 0.0232], ["Zr", 0.8637, 0.1631, 0.3489], ["O", 0.2897, 0.2719, 0.1195], ["Zr", 0.8091, 0.3827, 0.6276], ["O", 0.786, 0.3049, 0.4556], ["O", 0.0612, 0.5127, 0.4138], ["Zr", 0.7164, 0.6659, 0.4901], ["Zr", 0.3969, 0.9424, 0.0352], ["La", 0.3941, 0.4115, 0.0067], ["Zr", 0.3497, 0.0657, 0.4758], ["O", 0.0929, 0.7591, 0.8748], ["O", 0.2798, 0.0336, 0.9144], ["O", 0.5881, 0.583, 0.9737], ["O", 0.3185, 0.8991, 0.4268], ["O", 0.2856, 0.0361, 0.1362], ["O", 0.2762, 0.1313, 0.6351], ["O", 0.644, 0.3144, 0.6484], ["O", 0.4959, 0.4237, 0.8093], ["O", 0.5012, 0.9647, 0.8843], ["O", 0.053, 0.7772, 0.3363], ["Zr", 0.3819, 0.0324, 0.7676], ["La", 0.6858, 0.896, 0.8054], ["O", 0.3763, 0.469, 0.6007], ["O", 0.7244, 0.5605, 0.6354], ["Zr", 0.3605, 0.3142, 0.6913], ["O", 0.2165, 0.5462, 0.9484], ["O", 0.4718, 0.988, 0.6124], ["O", 0.555, 0.2649, 0.9957], ["O", 0.0495, 0.5152, 0.1668], ["O", 0.0538, 0.0038, 0.9688], ["O", 0.3956, 0.767, 0.9756], ["O", 0.7025, 0.1187, 0.7764], ["O", 0.7941, 0.2605, 0.9929], ["O", 0.4974, 0.3184, 0.2822], ["O", 0.7763, 0.0482, 0.4593], ["O", 0.041, 0.2886, 0.979], ["O", 0.9216, 0.9116, 0.7676], ["O", 0.927, 0.2457, 0.6818], ["O", 0.7554, 0.6959, 0.8618], ["O", 0.2771, 0.1656, 0.3496], ["O", 0.4102, 0.5762, 0.1709], ["La", 0.1292, 0.3133, 0.291], ["Zr", 0.4045, 0.1636, 0.2293], ["O", 0.5212, 0.0559, 0.1246], ["O", 0.0243, 0.1735, 0.4412], ["O", 0.7154, 0.171, 0.2328], ["O", 0.1765, 0.3407, 0.6189], ["La", 0.0294, 0.9262, 0.1556], ["O", 0.5884, 0.5185, 0.431], ["Zr", 0.4457, 0.406, 0.4388], ["La", 0.6378, 0.9295, 0.2776], ["Zr", 0.0857, 0.1714, 0.6179], ["La", 0.2975, 0.6842, 0.8041], ["O", 0.7763, 0.4921, 0.113], ["O", 0.1757, 0.7684, 0.1256], ["O", 0.4504, 0.8415, 0.1896], ["O", 0.0978, 0.1307, 0.7958], ["La", 0.0895, 0.4096, 0.8105], ["O", 0.2943, 0.6635, 0.4886], ["O", 0.1518, 0.5877, 0.6903], ["Zr", 0.6745, 0.1421, 0.0639], ["Zr", 0.2016, 0.5202, 0.5339], ["O", 0.2823, 0.4335, 0.3802]]}, "run_times": ["r²SCAN and HSE06 on the channel's crystal in our DFT code (8 atoms): 91 s on 16 vCPUs (AMD EPYC).", "melt, quench and vibrations of the glass with PET-MAD, 6 runs (98 atoms): 708 to 824 s each on 4 vCPUs (Intel Xeon).", "r²SCAN relaxation of the glass in our DFT code, 6 runs (98 atoms): 171 to 575 s each on 16 vCPUs (AMD EPYC, Intel Xeon).", "levels of the glass in our DFT code, once with HSE06 and twice with dielectric-dependent PBE0, 6 runs (98 atoms): 228 to 655 s each on 16 vCPUs (AMD EPYC, Intel Xeon).", "melt and quench of the insulator on the channel with PET-MAD, 10 runs (240 atoms): 626 to 1,362 s each on 16 vCPUs (AMD EPYC, Intel Xeon).", "r²SCAN relaxation of the stack in our DFT code, 10 runs (240 atoms): 309 to 673 s each on 16 vCPUs (AMD EPYC, Intel Xeon)."]}